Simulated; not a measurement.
{"formula": "CoAs", "space_group": "Pnma", "property": "core-level shift in X-ray photoemission", "of": {"line": "As 3d", "reference": "arsenic, in space group 166"}, "method": {"name": "r²SCAN without spin–orbit coupling, with a core electron lifted to the Fermi level on one atom in a supercell of 32 atoms, and the valence electrons relaxed (ΔSCF). Our own script subtracts the reference crystal's result", "program": "VASP 6.6.1", "known_error": "Our only tests on magnets were ten lines of Fe, Co, Ni, NiO, Co₃Sn₂S₂, CuBi₂O₄ and VN (to which r²SCAN gives moments), of which divalent Cu's lay 1.5 eV below the measured one, and the others from 0.7 below to 0.4 above, while in ionic oxides without moments most lines were about 1 eV too high."}, "notes": ["A positive shift is a higher binding energy than the reference's. The initial-state part is from the level's depth in the ground state, and the screening part is positive where the hole is screened less well than in the reference. Satellites, vibrations and surfaces are left out.", "The level's depth is from the crystal's own cell, and the screening part from two runs of the supercell with the same settings, with the hole and without. There the hole's atom is a species of its own, and the others may have softer PAW files.", "The reference was calculated at its measured structure.", "The remaining notes are on the crystal's structure and ground state.", "r²SCAN puts the magnetic metals Cr, Fe and Co too low in energy beside many of their compounds, so one that has been made can seem unstable, most of all where that element is among its competing phases.", "r²SCAN can give a metal moments that are too large, or that the real one lacks, and can choose the wrong order."], "caution": "Some of these results are doubtful; see the notes after them.", "structure": {"cell": {"a": 5.218, "b": 3.455, "c": 5.86}, "sites": [["Co", "4c", -0.0013, 0.25, 0.2054], ["As", "4c", 0.2034, 0.25, 0.5855]], "relaxed_in": "r²SCAN", "starting_structure": "a measured one from the Crystallography Open Database"}, "values": {"binding_energy_from_the_fermi_level_eV": 41.15, "binding_energy_shift_eV": -0.55, "initial_state_part_eV": -0.33, "screening_part_eV": -0.22, "counted_from": "the Fermi level", "reference_counted_from": "the Fermi level"}, "ground_state": {"method": "r²SCAN", "program": "our DFT code", "energy_above_hull_meV_per_atom": 17, "magnetic_order": "ferromagnetic"}, "notes_on_the_results": {"notes": ["The spins were started in the crystal's ferromagnetic order. The reference, arsenic, is calculated with no moments allowed, so any shift includes what the moments themselves do.", "In the supercell of the reference, arsenic, the hole raises the Fermi level by 0.2 eV, so these energies may all be too low by up to that much."]}, "run_times": {"this_property": ["VASP, r²SCAN ground state with its core levels, 2 runs: 33 s (2 atoms, 5,488 k-points) and 3.5 min (8 atoms, 840 k-points, spin-polarised) on 16 vCPUs.", "VASP, r²SCAN ΔSCF core-level binding energy from a ground state and a core-hole run, 2 runs (32 atoms): 2.6 min (28 k-points) and 16 min (4×4×4 k-mesh, spin-polarised) on 16 vCPUs.", "Together these used 6.2 vCPU-hours.", "Its runs, timed or not, include those on its reference."]}}